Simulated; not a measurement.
{"formula": "PbClF", "space_group": "P4/nmm", "property": "phonon spectrum", "method": {"name": "harmonic phonons by finite displacements in r²SCAN", "program": "The DFT code for the forces and phonopy 4.13 for the interpolation, with our own scripts for the force constants and sums", "known_error": "In our tests of r²SCAN on insulators without moments, the highest optical frequency at Γ, without any longitudinal shift, was typically 1.3% from the measured one (91 crystals) and the entropy at 298 K 1.2% (62), with nine in ten within about 6 and 4%, but one soft polar mode was 30% too low."}, "notes": ["The force constants are from frozen waves at 10 distinct wavevectors, on a superlattice that is at least 16 Å across.", "The LO–TO splitting is from Born charges and ε∞ found by perturbation theory with r²SCAN.", "The optical frequencies at Γ are without the shift of the longitudinal modes.", "The sums over the modes are given whether or not the crystal survives to each temperature, and leave out anharmonicity and thermal expansion.", "An instability between the calculated wavevectors could be missed, as could a weak one to a uniform strain.", "The Debye temperature is that of a Debye spectrum with the same mean frequency, and can lie far from the usual one, which rests on the sound waves.", "The dispersion's lines are in the reciprocal axes of the conventional cell, and run from Γ up to the wave that doubles the primitive cell. A point with * is interpolated, which is least sure for the lowest branches, and can make a real mode imaginary. At ζ = 0 the longitudinal modes have their shift for that direction.", "The vibrations are calculated without spin–orbit coupling, which can shift them with such heavy atoms.", "The remaining notes are on the crystal's structure and ground state.", "Without spin–orbit coupling, the gap in r²SCAN of a halide of Tl or Pb is typically about 10% too narrow.", "With spin–orbit coupling a gap in r²SCAN is usually too narrow, so it needn't be nearer the real one than the gap without."], "values": {"has_imaginary_modes": false, "highest_frequency_cm-1": 353, "optical_frequencies_at_gamma_cm-1": [43, 43, 68, 68, 85, 106, 131, 131, 163, 172, 172, 227, 239, 239, 293], "highest_longitudinal_frequency_at_gamma_cm-1": 352, "frequencies_at_zone_boundary_cm-1": {"Z": [23, 23, 43, 43, 50, 92, 92, 92, 104, 104, 163, 178, 178, 179, 227, 238, 238, 353], "X": [40, 40, 56, 56, 104, 104, 116, 116, 137, 137, 138, 138, 207, 207, 224, 224, 258, 258], "R": [40, 40, 44, 44, 108, 108, 114, 114, 135, 135, 138, 138, 208, 208, 225, 225, 255, 255], "M": [50, 50, 55, 55, 96, 96, 102, 102, 142, 142, 143, 143, 161, 161, 196, 196, 276, 276], "A": [56, 56, 56, 56, 95, 95, 102, 102, 121, 121, 142, 142, 161, 161, 198, 198, 275, 275]}, "dispersion_cm-1": {"(ζ, 0, 0)": {"ζ = 0": [0, 0, 0, 43, 43, 68, 85, 106, 131, 131, 152, 163, 172, 227, 239, 239, 269, 293], "ζ = 1/8*": [19, 19, 36, 43, 55, 77, 88, 103, 130, 135, 147, 163, 176, 226, 236, 237, 266, 288], "ζ = 1/4*": [30, 32, 43, 65, 77, 95, 98, 101, 126, 135, 141, 159, 185, 224, 228, 232, 260, 277], "ζ = 3/8*": [36, 42, 42, 70, 97, 97, 114, 121, 122, 124, 143, 151, 197, 218, 224, 225, 255, 267], "ζ = 1/2": [40, 40, 56, 56, 104, 104, 116, 116, 137, 137, 138, 138, 207, 207, 224, 224, 258, 258]}, "(ζ, ζ, 0)": {"ζ = 0": [0, 0, 0, 43, 43, 68, 85, 106, 131, 131, 152, 163, 172, 227, 239, 239, 269, 293], "ζ = 1/8*": [24, 26, 49, 54, 55, 71, 92, 100, 132, 133, 147, 165, 168, 224, 231, 238, 269, 283], "ζ = 1/4": [36, 44, 68, 68, 76, 77, 97, 112, 122, 132, 135, 166, 167, 208, 215, 232, 270, 273], "ζ = 3/8*": [45, 53, 55, 63, 90, 94, 103, 105, 125, 134, 140, 161, 164, 177, 203, 211, 273, 274], "ζ = 1/2": [50, 50, 55, 55, 96, 96, 102, 102, 142, 142, 143, 143, 161, 161, 196, 196, 276, 276]}, "(0, 0, ζ)": {"ζ = 0": [0, 0, 0, 43, 43, 68, 68, 106, 131, 131, 163, 172, 172, 178, 227, 239, 239, 352], "ζ = 1/8*": [9, 9, 17, 43, 43, 70, 70, 104, 128, 128, 163, 173, 173, 178, 227, 239, 239, 353], "ζ = 1/4*": [16, 16, 32, 43, 43, 77, 77, 100, 119, 119, 163, 176, 176, 179, 227, 239, 239, 353], "ζ = 3/8*": [21, 21, 43, 43, 45, 86, 86, 95, 110, 110, 163, 178, 178, 179, 227, 238, 238, 353], "ζ = 1/2": [23, 23, 43, 43, 50, 92, 92, 92, 104, 104, 163, 178, 178, 179, 227, 238, 238, 353]}}, "density_of_states": {"bin_width_cm-1": 20, "percent_of_modes": [0, 5, 14, 4, 9, 14, 11, 7, 6, 3, 6, 9, 3, 6, 1, 0, 0, 0]}, "mean_frequency_cm-1": 138, "mean_frequency_by_element_cm-1": {"Pb": 67, "Cl": 134, "F": 214}, "debye_temperature_of_the_mean_frequency_K": 265, "widest_gap_cm-1": 0, "zero_point_energy_meV_per_atom": 25.7, "vibrational_free_energy_meV_per_atom": {"50 K": 25, "100 K": 19, "200 K": -6, "298 K": -42, "600 K": -197, "1000 K": -461}, "vibrational_entropy_J_per_K_mol_atoms": {"50 K": 6.6, "100 K": 16.3, "200 K": 30.5, "298 K": 39.8, "600 K": 56.8, "1000 K": 69.5}, "isochoric_heat_capacity_J_per_K_mol_atoms": {"50 K": 10.1, "100 K": 17.8, "200 K": 22.6, "298 K": 23.8, "600 K": 24.7, "1000 K": 24.8}, "isochoric_specific_heat_at_298_K_J_per_g_K": 0.273, "mean_on_site_force_constant_N_per_m": {"Pb": 70, "Cl": 41, "F": 54}, "rms_displacement_along_one_axis_at_298_K_Å": {"Pb": 0.121, "Cl": 0.125, "F": 0.117}, "rms_displacement_along_one_axis_at_0_K_Å": {"Pb": 0.039, "Cl": 0.062, "F": 0.068}, "rms_displacement_by_axis_at_298_K_Å": {"Pb": {"c": 0.127, "perpendicular to c": 0.117}, "Cl": {"c": 0.124, "perpendicular to c": 0.126}, "F": {"c": 0.117, "perpendicular to c": 0.118}}}, "measured": ["Measured: standard entropy 121.8 J/(mol K) (298 K)."], "structure": {"origin_choice": 2, "cell": {"a": 4.108, "c": 7.262}, "sites": [["Pb", "2c", 0.25, 0.25, 0.2043], ["Cl", "2c", 0.25, 0.25, 0.6502], ["F", "2a", 0.75, 0.25, 0]], "relaxed_in": "r²SCAN", "starting_structure": "a measured one from the Crystallography Open Database"}, "ground_state": {"method": "r²SCAN", "program": "dft", "energy_above_hull_meV_per_atom": 0, "magnetic_order": "none"}, "notes_on_the_results": {"notes": ["The zone's boundary is listed only where a wave doubles the cell. The softest mode there has 95% of its kinetic energy on Pb, and moves the atoms mostly perpendicular to c. Pb moves furthest.", "The spectrum has no gap wider than 6 cm⁻¹."]}, "run_times": {"this_property": ["r²SCAN single point, 20 runs: from 7 s (6 atoms, 128 k-points) to 20 s (12 atoms, 4×4×4 k-mesh) on 4 vCPUs (AMD EPYC), summing to 5.4 min.", "r²SCAN single point, 17 runs (24 atoms, 32 k-points): 10 to 13 s each on 16 vCPUs (AMD EPYC), summing to 3.3 min.", "r²SCAN DFPT permittivity and Born charges with their ground state (6 atoms, 72 k-points, further k-points of its own for the field's response): 11 s on 4 vCPUs (AMD EPYC).", "phonopy, phonon spectrum and thermal properties from given force constants (6 atoms): 2 s on 4 vCPUs (AMD EPYC).", "phonopy, phonon density of states from given force constants (6 atoms): 2 s on 4 vCPUs (AMD EPYC).", "phonopy, phonon dispersion from given force constants (6 atoms): 2 s on 4 vCPUs (AMD EPYC).", "Together these used 76 vCPU-minutes."]}}